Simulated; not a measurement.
{"material": "In₂Se₃-up on BiTeI", "family": "stacked monolayers of unlike semiconductors", "design": {"first": "BiTeI", "second": "In2Se3-up"}, "what": "The band offsets of one monolayer on another. The barrier for an electron is the second sheet's conduction edge less the first's, and for a hole the first's valence edge less the second's. Where a sheet's two faces are of different elements, the one named last faces the other sheet. A polar sheet's free structure may be given either way up. No sheet's stability was tested. Structures are Cartesian, in Å.", "method": "The programs are VASP 6.6.1 (our patched build r9) and our DFT code, both without spin polarisation. Each free sheet is relaxed in r²SCAN+rVV10 in VASP, within its structure type, after a rough relaxation in PBEsol. Its band edges against the vacuum are from HSE06 in VASP, plus a shift by spin–orbit coupling. Its r²SCAN edges, which are given for comparison, are also VASP's, without the coupling. For BiTeI, the spin–orbit shift is the difference between HSE06's bands with and without the coupling, in our DFT code. That sheet's bands are then interpolated onto a finer k-mesh, with the help of r²SCAN's bands with the coupling, also from our DFT code. The rise in the vacuum level across BiTeI is from HSE06 in VASP, plus what the coupling adds to it in our DFT code's HSE06. For In₂Se₃-up, the spin–orbit shift is from r²SCAN in VASP. The rise in the vacuum level across In₂Se₃-up is from HSE06 in VASP, without the coupling. A slightly strained common cell gives the spacing, the binding and the dipole that joining makes, which is added to the offsets. The stack is relaxed in r²SCAN+rVV10 in VASP, with no dipole correction, and then in our DFT code, with a dipole correction, to forces of 0.03 eV/Å. Its binding and dipole are from single points in r²SCAN+rVV10 in our DFT code, with a dipole correction and without spin–orbit coupling. The common cell stands for a twisted or incommensurate stack, on which the spacing and binding depend. The sheets' mixing of states and screening of each other are left out, as are excitons, and an alloy is one ordered cell. The check against measurements used only VASP, with spin–orbit shifts from r²SCAN, so the steps in our DFT code are untested against measurement.", "check_against_measurements": {"summary": "No barrier for electrons was scored against a measurement in this family. Five between dichalcogenides of Mo, W or Pt were missed by 0.07 eV on average (Baranowski 2017, Li 2021, Catanzaro 2023, Zhao 2024, Zhang 2025). The one that was found for another sheet, from MoS₂ into BN, is converted from two measurements for holes that disagree (Xing 2020, Huberich 2026), and the calculation is 1.3 eV under their mean. The barrier for holes failed its check, mostly through doubtful measurements that it missed by up to 2.8 eV, as from WSe₂ into SnS₂ (Zribi 2019). It was 0.4 to 0.5 eV too small into BN from three dichalcogenides (Ulstrup 2019, Sushko 2020, Magorrian 2022), and 0.4 too large from MoSe₂ into PbI₂ (Xiao 2020). From WS₂ into GaS it is 0.97 eV, against 0.58 for stoichiometric GaS and 0.92 for a sulphur-poor film (Lu 2021). The least change below is a guess from those misses. No binding energy was checked.", "properties": {"barrier for electrons": {"bar": "unchecked", "least_change_taken_as_resolved": "0.6 eV"}}, "failed": {"barrier for holes": "an error in a change of 1.12 eV, against a bar of 0.35 and 1.07 for predicting no change, mostly through three doubtful measurements among nine"}}, "caution": "Some of these results are doubtful; see the notes after them.", "first": {"name": "BiTeI", "formula": "BiTeI", "structure_type": "octahedra, like CdI₂", "edges_against_the_facing_vacuum_eV": {"r2SCAN": {"valence": -6.195, "conduction": -4.311}, "HSE06": {"valence": -6.44, "conduction": -4.316}, "HSE06_with_spin_orbit_shift": {"valence": -6.296, "conduction": -5.323}}, "edges_in_this_cell's_zone": ["0.24 Å⁻¹ from Γ", "0.07 Å⁻¹ from Γ"], "gap_eV": 0.974, "least_direct_gap_eV": 1.144, "vacuum_rise_from_far_to_facing_side_eV": 0.572, "before_relaxing": {"symbols": ["I", "Bi", "Te"], "cell": [[4.3043, 0.0, 0.0], [-2.15215, 3.727633, 0.0], [0.0, 0.0, 17.378938]], "positions": [[0.0, 2.485089, 7.0], [0.0, 0.0, 8.698362], [2.15215, 1.242544, 10.378938]]}, "relaxed": {"symbols": ["I", "Bi", "Te"], "cell": [[4.355657, 0.0, 0.0], [-2.177829, 3.77211, 0.0], [0.0, 0.0, 17.788384]], "positions": [[-0.0, 2.51474, 7.0], [-0.0, 0.0, 9.077752], [2.177829, 1.25737, 10.788384]]}}, "second": {"name": "In2Se3-up", "formula": "In2Se3", "structure_type": "the polar α form, whose octahedral In is nearer the other sheet for up, and whose tetrahedral In for down", "edges_against_the_facing_vacuum_eV": {"r2SCAN": {"valence": -6.705, "conduction": -5.499}, "HSE06": {"valence": -6.989, "conduction": -5.432}, "HSE06_with_spin_orbit_shift": {"valence": -6.934, "conduction": -5.43}}, "edges_in_this_cell's_zone": ["Γ", "Γ"], "gap_eV": 1.504, "least_direct_gap_eV": 1.504, "vacuum_rise_from_far_to_facing_side_eV": 1.433, "before_relaxing": {"symbols": ["Se", "In", "Se", "In", "Se"], "cell": [[4.0348, 0.0, 0.0], [-2.0174, 3.494239, 0.0], [0.0, 0.0, 20.217328]], "positions": [[0.0, 0.0, 7.0], [0.0, 2.329493, 8.199109], [0.0, 2.329493, 10.819109], [2.0174, 1.164746, 12.018218], [0.0, 0.0, 13.217328]]}, "relaxed": {"symbols": ["Se", "In", "Se", "In", "Se"], "cell": [[4.032916, 0.0, 0.0], [-2.016458, 3.492607, 0.0], [0.0, 0.0, 20.744168]], "positions": [[0.0, 0.0, 7.0], [-0.0, 2.328405, 8.237844], [-0.0, 2.328405, 10.748834], [2.016458, 1.164202, 12.42927], [0.0, 0.0, 13.744168]]}}, "alignment": "type II, with electrons in In₂Se₃-up and holes in BiTeI, 0.94 eV apart", "barriers_from_first_into_second_eV": {"electron": -0.034, "hole": 0.564}, "stack": {"principal_strains": [[0.0252, 0.0252], [-0.0235, -0.0235]], "spacing_A": 3.522, "rigid_binding_meV_per_A2": 11.29, "rise_of_second_sheet_by_the_dipole_eV": 0.073, "before_relaxing": {"symbols": ["I", "Bi", "Te", "I", "Bi", "Te", "I", "Bi", "Te", "I", "Bi", "Te", "I", "Bi", "Te", "I", "Bi", "Te", "I", "Bi", "Te", "Se", "In", "Se", "In", "Se", "Se", "In", "Se", "In", "Se", "Se", "In", "Se", "In", "Se", "Se", "In", "Se", "In", "Se", "Se", "In", "Se", "In", "Se", "Se", "In", "Se", "In", "Se", "Se", "In", "Se", "In", "Se", "Se", "In", "Se", "In", "Se", "Se", "In", "Se", "In", "Se"], "cell": [[11.814862, 0.0, 0.0], [-5.907429, 10.231971, 0.0], [0.0, 0.0, 28.006552]], "positions": [[5.063512, 0.974474, 10.788384], [7.595268, 1.46171, 8.710632], [5.907431, 3.410658, 7.0], [4.219594, 5.359604, 10.788384], [6.751351, 5.84684, 8.710632], [5.063513, 7.795788, 7.0], [0.843919, 2.436184, 10.788384], [3.375675, 2.92342, 8.710632], [1.687838, 4.872368, 7.0], [3.375676, 9.744734, 10.788384], [0.0, 0.0, 8.710632], [10.127025, 1.948947, 7.0], [1e-06, 6.821314, 10.788384], [2.531757, 7.30855, 8.710632], [0.84392, 9.257498, 7.0], [8.439188, 3.897894, 10.788384], [-0.843918, 4.38513, 8.710632], [-2.531755, 6.334078, 7.0], [-4.219592, 8.283024, 10.788384], [-1.687836, 8.770261, 8.710632], [2.531756, 0.487237, 7.0], [-3.628286, 6.991314, 21.006552], [-1.659142, 5.854428, 19.768708], [-1.659142, 5.854428, 17.257718], [8.186575, 4.717543, 15.577282], [-3.628286, 6.991314, 14.262384], [0.310001, 6.991314, 21.006552], [2.279145, 5.854428, 19.768708], [2.279145, 5.854428, 17.257718], [0.31, 4.717543, 15.577282], [0.310001, 6.991314, 14.262384], [4.248288, 6.991314, 21.006552], [6.217432, 5.854428, 19.768708], [6.217432, 5.854428, 17.257718], [4.248288, 4.717543, 15.577282], [4.248288, 6.991314, 14.262384], [-1.659143, 3.580657, 21.006552], [0.310001, 2.443771, 19.768708], [0.310001, 2.443771, 17.257718], [10.155718, 1.306886, 15.577282], [-1.659143, 3.580657, 14.262384], [2.279144, 3.580657, 21.006552], [4.248288, 2.443771, 19.768708], [4.248288, 2.443771, 17.257718], [2.279144, 1.306886, 15.577282], [2.279144, 3.580657, 14.262384], [6.217431, 3.580657, 21.006552], [8.186575, 2.443771, 19.768708], [8.186575, 2.443771, 17.257718], [6.217431, 1.306886, 15.577282], [6.217431, 3.580657, 14.262384], [0.31, 0.17, 21.006552], [-3.628285, 9.265085, 19.768708], [-3.628285, 9.265085, 17.257718], [6.217432, 8.1282, 15.577282], [0.31, 0.17, 14.262384], [4.248287, 0.17, 21.006552], [0.310002, 9.265085, 19.768708], [0.310002, 9.265085, 17.257718], [-1.659143, 8.1282, 15.577282], [4.248287, 0.17, 14.262384], [8.186574, 0.17, 21.006552], [4.248289, 9.265085, 19.768708], [4.248289, 9.265085, 17.257718], [2.279145, 8.1282, 15.577282], [8.186574, 0.17, 14.262384]]}, "relaxed": {"symbols": ["I", "Bi", "Te", "I", "Bi", "Te", "I", "Bi", "Te", "I", "Bi", "Te", "I", "Bi", "Te", "I", "Bi", "Te", "I", "Bi", "Te", "Se", "In", "Se", "In", "Se", "Se", "In", "Se", "In", "Se", "Se", "In", "Se", "In", "Se", "Se", "In", "Se", "In", "Se", "Se", "In", "Se", "In", "Se", "Se", "In", "Se", "In", "Se", "Se", "In", "Se", "In", "Se", "Se", "In", "Se", "In", "Se", "Se", "In", "Se", "In", "Se"], "cell": [[11.814862, 0.0, 0.0], [-5.907429, 10.231971, 0.0], [0.0, 0.0, 28.121194]], "positions": [[5.088612, 0.988905, 10.715385], [7.600733, 1.460878, 8.705263], [5.906444, 3.413958, 7.06785], [4.204138, 5.331285, 10.741058], [6.743313, 5.846604, 8.724473], [5.059675, 7.779334, 7.048586], [0.817704, 2.422467, 10.728827], [3.368501, 2.919764, 8.710994], [1.682568, 4.862505, 7.049689], [3.409336, 9.724198, 10.71484], [-0.002935, 0.000847, 8.685608], [10.117113, 1.947015, 7.027947], [-0.027151, 6.807749, 10.680709], [2.532363, 7.298352, 8.699996], [0.847663, 9.254914, 7.053528], [8.431441, 3.900305, 10.737509], [-0.856982, 4.374335, 8.691941], [-2.55204, 6.336482, 7.055403], [-4.235536, 8.324034, 10.72294], [-1.696699, 8.776881, 8.69095], [2.534627, 0.49426, 7.033993], [-3.635908, 6.986575, 21.096997], [-1.64855, 5.857158, 19.829674], [-1.666605, 5.830438, 17.328482], [8.184613, 4.687417, 15.566599], [-3.594791, 6.969755, 14.245475], [0.319937, 6.987357, 21.127034], [2.285297, 5.854897, 19.821271], [2.29529, 5.853483, 17.31931], [0.324403, 4.716396, 15.623238], [0.323025, 7.008588, 14.3177], [4.262972, 6.996698, 21.090924], [6.2189, 5.857662, 19.778171], [6.225887, 5.852828, 17.27348], [4.259354, 4.739734, 15.556498], [4.234677, 7.029498, 14.232872], [-1.648322, 3.570605, 21.095908], [0.32161, 2.442465, 19.795357], [0.305455, 2.435349, 17.288815], [10.148802, 1.304341, 15.558899], [-1.62766, 3.587012, 14.228458], [2.289693, 3.571588, 21.09166], [4.255976, 2.437493, 19.787617], [4.234385, 2.460999, 17.283257], [2.266504, 1.317762, 15.565993], [2.284629, 3.598551, 14.223686], [6.222501, 3.584537, 21.072484], [8.1986, 2.451975, 19.788425], [8.183524, 2.435463, 17.283757], [6.183264, 1.318667, 15.595953], [6.20803, 3.573212, 14.198365], [0.310537, 0.174133, 21.094849], [-3.629114, 9.261064, 19.811025], [-3.640488, 9.276595, 17.306939], [6.237248, 8.121947, 15.561381], [0.305895, 0.165812, 14.20762], [4.238599, 0.178842, 21.107243], [0.313382, 9.266974, 19.847052], [0.30938, 9.279856, 17.347293], [-1.664304, 8.110718, 15.673101], [4.228213, 0.128031, 14.268362], [8.199597, 0.187519, 21.104077], [4.247458, 9.272528, 19.803075], [4.273642, 9.275371, 17.298431], [2.290487, 8.15069, 15.65598], [8.149202, 0.175469, 14.255703]]}}, "notes_on_the_results": {"known_limit": "In In₂Se₃'s name, up and down say only which of its faces meets the other sheet: the one nearer its octahedral In for up, and the one nearer its tetrahedral In for down. So one word means opposite directions of polarisation in the first sheet and in the second, and a stack of one of each has both sheets polarised the same way.", "warnings": ["One barrier is too near zero for this method to settle the type of alignment."]}, "run_times": ["HSE06 bands of a free sheet in our DFT code, on 12×12 k-points (3 atoms): 35 s on 16 vCPUs (Intel Xeon).", "HSE06 bands of a free sheet with spin–orbit coupling in our DFT code, on 12×12 k-points (3 atoms): 598 s on 16 vCPUs (Intel Xeon).", "r²SCAN bands of a free sheet with spin–orbit coupling in our DFT code, on 24×24 k-points (3 atoms): 79 s on 16 vCPUs (Intel Xeon).", "relaxation in r²SCAN+rVV10, in our DFT code (66 atoms): 53 s on 16 vCPUs (AMD EPYC).", "single point in r²SCAN+rVV10, in our DFT code (66 atoms): 71 s on 16 vCPUs (Intel Xeon).", "single point in r²SCAN+rVV10, in our DFT code, 2 runs (21 to 45 atoms): 54 to 62 s each on 8 vCPUs (Intel Xeon)."]}